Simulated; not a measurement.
{"subject": "InAlP₂ with Mg on 3.12% of the In sites (3.4×10²⁰ cm⁻³)", "series": ["Dopants on 3.12% of the In sites of InAlP₂ (3.4×10²⁰ cm⁻³)", "Mg on In in InAlP₂"], "host": {"name": "InAlP₂", "space_group": "P-4m2", "conventional_vectors_ang": {"a": [0.0, -4.016, 0.0], "b": [4.016, 0.0, 0.0], "c": [0.0, 0.0, 5.694]}, "about": "Its lattice was relaxed beforehand in our DFT code, with r²SCAN. It's an ordered model of an alloy whose real crystals are usually disordered.", "conduction_edge_at": "M", "valence_edge_at": "Γ"}, "cell": {"about": "One neutral dopant in a periodic cell with the undoped lattice, so the dopants form an ordered array, all of them substitutional, with no pairs, clusters or compensating defects. It doesn't show whether so much can be dissolved, or how much of it would be active in a real sample. In particular, one neutral dopant can't form a negative DX centre by taking another's electron.", "formula": "In31Al32P64Mg", "nearest_dopants_apart_ang": 16.1, "vectors_ang": [[16.066, 0.0, 0.0], [0.0, 16.066, 0.0], [8.033, 8.033, 11.388]]}, "structure": {"method": "r²SCAN in VASP 6.6.1 (our patched build), on a k-mesh of 3×3×3, through Γ, with our own optimiser. PBEsol first relaxed 6 starts with no symmetry in a cell of 64 atoms: the dopant on its site, with its neighbours moved out or in, with a bond broken in either of two ways, and shaken. r²SCAN then relaxed the lowest few there, each with the symmetry that it nearly had, and the best once more with no symmetry and a bond stretched. The lowest, and up to three others that might be lower at this concentration, were then relaxed in this cell. A form with less symmetry is taken only if it's lower by about 0.03 eV. In r²SCAN, a dopant whose valence differs from the replaced atom's began with a moment, and unless one is given lost it, or was lower without it. A hybrid's own relaxation, which wasn't run, might trap a carrier that this leaves free.", "site": "In site, beside 4 P", "point_group": "-42m", "keeps_the_site's_symmetry": true, "dopant's_move_ang": 0.0, "bonds_ang": ["P 2.509", "P 2.509", "P 2.509", "P 2.509"], "the_replaced_atom's_bonds_ang": ["P 2.538", "P 2.538", "P 2.538", "P 2.538"], "atoms_near_the_dopant_ang": ["Mg 0.000 0.000 0.000", "P 0.000 1.969 1.554", "P -1.969 0.000 -1.554", "P 0.000 -1.969 1.554", "P 1.969 0.000 -1.554", "In 0.000 3.972 0.022", "In 0.000 -3.972 0.022", "In 3.972 0.000 -0.022", "In -3.972 0.000 -0.022", "Al 1.983 2.011 2.838", "Al -2.011 -1.983 -2.838", "Al -2.011 1.983 -2.838", "Al 1.983 -2.011 2.838", "Al 2.011 -1.983 -2.838", "Al 2.011 1.983 -2.838", "Al -1.983 2.011 2.838", "Al -1.983 -2.011 2.838"]}, "lattice_strain": {"method": "r²SCAN in VASP 6.6.1 (our patched build): the doped cell's stress, less the undoped cell's and corrected for the plane waves' cutoff and the forces left on its atoms, over the host's stiffness. This is the strain that would free the cell, to first order, averaged over the dopant's orientations. It includes the free carriers' own effect. The bands below are at the undoped lattice, and the gap's further change is the undoped host's under this strain, in r²SCAN.", "known_error": "Against measured lattices, for 17 dopants in Si, Ge, diamond, GaAs, GaSb and two oxides, the median error in the strain over the dopants' density was 0.25 Å³, or 9%, with every sign right, which passed our check. In those oxides, Nb's in SrTiO₃ was 1% too large, and Sn's in In₂O₃ 37% too small. It has no layered host.", "mean_linear_strain_percent": -0.031, "by_axis_percent": {"across c": -0.14, "along c": 0.189}, "linear_strain_over_the_dopants'_density_ang3": -0.9, "gap's_further_change_eV": -0.013}, "bands": {"method": "Each method is a self-consistent run in VASP 6.6.1 (our patched build) on the structure above, with a Gaussian smearing of 0.08 eV and no spin–orbit coupling. Our own script unfolds its orbitals by projecting them on the host's Bloch states. A doped cell's band edge is where most of the weight of the host's edge state has gone, so the dopant's own states may lie in the gap beyond it. Where the dopant splits degenerate states, an edge or valley is the mean of those that fold onto one k-point of the cell. Changes are from the same cell with no dopant, and an edge's own shift is against the mean potential at the cores of the host's atoms beyond the dopant's neighbours. A share on an atom is that of the weight within all the atoms' spheres. Carriers count as free where over half of their orbital (or 35%, if that gives a whole number of them) lies on the host's few states nearest the edge, or nearly all on its nearest dozen, and the edge itself holds some. Two filled orbitals that share one such state evenly count as one. The plane waves reach 330 eV, with the PAW files Al_GW, In_d_GW, Mg_GW and P_GW. The undoped host's Fermi surface for that many carriers comes from fine k-meshes of its primitive cell, in the same method, at 0 K, and gives the rigid bands' values. The unfolded band's shift and slope at 4 pairs of k-points then give the values with the dopant, and those with the same carriers in a uniform background in its place. Those points lie away from the array's Bragg planes, on HSE06's surface for the nearest of 0.5, 1, 2 or 3 carriers in the cell. An ordered array also slows an orbital just by mixing in the host's states that it folds nearby, as a random alloy wouldn't. So the slope is divided by that which the same mixture of up to 14 of the nearest would have in the rigid bands. The Fermi level and the edges keep the array's repulsion between those states, except among nearly level ones, whose mean is taken. The optical mass is ne²/ε₀ωp², with ωp unscreened, so a measured plasma edge lies lower by about √ε∞. It has no enhancement by phonons. None of these functionals has the carriers' dynamical screening, which narrows a real doped crystal's gap, and only the hybrid has part of their exchange. The array folds host states near the valence edge onto each other, and the dopant's self-consistent potential mixes them. The scattering potential is the root-mean-square matrix element between those that first become nearly level, about 0.17 eV from the edge and 0.48 Å⁻¹ apart, times the cell's volume. Where a second band is nearly level at the same wavevector, the mean includes the element with it too, which may be zero by symmetry. In the Born approximation the rate of scattering between them goes as its square. It isn't a mobility, and says nothing of scattering between other states. It's left out where the dopant mixes them strongly with further levels.", "known_error": "The masses missed our check against measured plasma energies: for 10 pairs of host and dopant, HSE06's median error was 32%, and the meta-GGAs' 19 to 34%. In HSE06, Mo in In₂O₃ got no mass, and counts as a miss. P in Ge was within 1%, Sn in In₂O₃ about 10% too light, C in GaAs 45% too heavy, and Nb in SrTiO₃ 65% too light. Two labs' masses for Al in ZnO themselves differ by a factor of 1.8. The rise of the absorption edge, or of the Fermi level over the valence edge, missed our check: for 10 donors in oxides and GaN, HSE06's was always above the measured one, by a median of 0.24 eV, or 82%, and the meta-GGAs' by 0.23 to 0.29 eV. It had the right order in 39 of the 41 pairs of one lab's samples that differ by over 0.05 eV. The gap's narrowing by carriers missed our check: for Si in β-Ga₂O₃ and Zn in GaAs, HSE06 gave only about 12% of that inferred from measurements, and the meta-GGAs about 5%. In our tests on F in ZnO and Al in Si, a cutoff of 620 eV with finer grids moved the meta-GGAs' change of gap, Fermi level and mass by at most 1%. For Al in 54 atoms of Si, a finer k-mesh moved HSE06's by 3%, 1% and under 1%. The array's shape matters. For 147 dopants in two shapes of cell, scaled to one concentration, r²SCAN's change of gap differed by a median of 0.012 eV (28% of it), and for one in ten by over 0.04 eV, or more than its own size. Between two shapes of cell, for 120 donors and acceptors in r²SCAN, the dopant's effect on the Fermi level differed by a median of 0.006 eV (2% of its depth), and for one in ten by over 0.04 eV (9%). Its effect on the mass differed by under 4% of the mass for nine in ten.", "r²SCAN, a meta-GGA": {"k_mesh": "3×3×3, through Γ", "spin": "It was run without spin.", "outcome": "Each dopant gives 1 free hole to the host's valence band, or 3.4×10²⁰ cm⁻³.", "undoped_gap_eV": 1.919, "gap_change_eV": 0.002, "conduction_edge": {"shift_eV": 0.029, "weight_kept_percent": 99, "on_the_dopant_percent": 0.2}, "valence_edge": {"shift_eV": 0.027, "weight_kept_percent": 97, "on_the_dopant_percent": 0.3}, "next_valleys": [{"band": "conduction", "at": "0.21 of the way from Γ to Z", "from_the_edge_when_undoped_eV": 0.133, "change_eV": -0.004}, {"band": "conduction", "at": "R", "from_the_edge_when_undoped_eV": 0.264, "change_eV": 0.005}], "free_holes": {"with_the_dopant": {"fermi_level_below_the_valence_edge_eV": 0.14, "fermi_level_below_the_conduction_edge_eV": 2.062, "optical_mass_in_electron_masses": 0.606, "unscreened_plasma_energy_eV": 0.88}, "undoped_in_a_uniform_background": {"gap_change_eV": 0.014, "fermi_level_below_the_valence_edge_eV": 0.151, "optical_mass_in_electron_masses": 0.585, "unscreened_plasma_energy_eV": 0.896}, "undoped_with_rigid_bands": {"fermi_level_below_the_valence_edge_eV": 0.151, "optical_mass_in_electron_masses": 0.583, "optical_mass_by_axis": {"across c": 0.535, "along c": 0.712}, "unscreened_plasma_energy_eV": 0.897, "states_at_the_fermi_level_per_eV_cm3": 4.2e+21}, "rigid_bands'_change_with_spin_orbit_coupling": {"fermi_level's_depth_eV": 0.024, "optical_mass_percent": 3}}, "band_at_the_fermi_surface": {"slope_over_the_undoped_band's": 0.96, "at_each_pair_of_k_points": [0.96, 0.96, 0.96, 0.96], "with_only_the_seven_nearest_put_down_to_the_array": 0.96, "with_the_array's_own_slowing": 0.9, "weight_kept_percent": 91, "on_the_dopant_percent": 0.5, "on_the_replaced_atom_when_undoped_percent": 0.5}, "scattering_potential_for_holes_eV_ang3": 85.0}, "TASK, a meta-GGA made for band gaps": {"k_mesh": "3×3×3, through Γ", "spin": "It was run without spin.", "outcome": "Each dopant gives 1 free hole to the host's valence band, or 3.4×10²⁰ cm⁻³.", "undoped_gap_eV": 2.309, "gap_change_eV": 0.014, "conduction_edge": {"shift_eV": 0.042, "weight_kept_percent": 98, "on_the_dopant_percent": 0.1}, "valence_edge": {"shift_eV": 0.028, "weight_kept_percent": 97, "on_the_dopant_percent": 0.2}, "next_valleys": [{"band": "conduction", "at": "0.21 of the way from Γ to Z", "from_the_edge_when_undoped_eV": 0.373, "change_eV": -0.018}, {"band": "conduction", "at": "R", "from_the_edge_when_undoped_eV": 0.367, "change_eV": -0.007}], "free_holes": {"with_the_dopant": {"fermi_level_below_the_valence_edge_eV": 0.144, "fermi_level_below_the_conduction_edge_eV": 2.467, "optical_mass_in_electron_masses": 0.599, "unscreened_plasma_energy_eV": 0.885}, "undoped_in_a_uniform_background": {"gap_change_eV": 0.01, "fermi_level_below_the_valence_edge_eV": 0.155, "optical_mass_in_electron_masses": 0.576, "unscreened_plasma_energy_eV": 0.902}, "undoped_with_rigid_bands": {"fermi_level_below_the_valence_edge_eV": 0.155, "optical_mass_in_electron_masses": 0.575, "optical_mass_by_axis": {"across c": 0.534, "along c": 0.677}, "unscreened_plasma_energy_eV": 0.903, "states_at_the_fermi_level_per_eV_cm3": 4.1e+21}}, "band_at_the_fermi_surface": {"slope_over_the_undoped_band's": 0.96, "at_each_pair_of_k_points": [0.96, 0.96, 0.96, 0.96], "with_only_the_seven_nearest_put_down_to_the_array": 0.96, "with_the_array's_own_slowing": 0.9, "weight_kept_percent": 91, "on_the_dopant_percent": 0.4, "on_the_replaced_atom_when_undoped_percent": 0.5}, "scattering_potential_for_holes_eV_ang3": 89.0, "notes": ["This method puts another state lowest at the conduction edge's k-point than the others do, so its edge and its change of gap are that state's."]}, "LAK, a meta-GGA made for gaps and bonding": {"k_mesh": "3×3×3, through Γ", "spin": "It was run without spin.", "outcome": "Each dopant gives 1 free hole to the host's valence band, or 3.4×10²⁰ cm⁻³.", "undoped_gap_eV": 2.322, "gap_change_eV": 0.0, "conduction_edge": {"shift_eV": 0.03, "weight_kept_percent": 99, "on_the_dopant_percent": 0.2}, "valence_edge": {"shift_eV": 0.03, "weight_kept_percent": 97, "on_the_dopant_percent": 0.3}, "next_valleys": [{"band": "conduction", "at": "0.21 of the way from Γ to Z", "from_the_edge_when_undoped_eV": 0.137, "change_eV": -0.006}, {"band": "conduction", "at": "R", "from_the_edge_when_undoped_eV": 0.323, "change_eV": 0.001}], "free_holes": {"with_the_dopant": {"fermi_level_below_the_valence_edge_eV": 0.131, "fermi_level_below_the_conduction_edge_eV": 2.453, "optical_mass_in_electron_masses": 0.657, "unscreened_plasma_energy_eV": 0.845}, "undoped_in_a_uniform_background": {"gap_change_eV": 0.012, "fermi_level_below_the_valence_edge_eV": 0.141, "optical_mass_in_electron_masses": 0.632, "unscreened_plasma_energy_eV": 0.862}, "undoped_with_rigid_bands": {"fermi_level_below_the_valence_edge_eV": 0.142, "optical_mass_in_electron_masses": 0.63, "optical_mass_by_axis": {"across c": 0.585, "along c": 0.746}, "unscreened_plasma_energy_eV": 0.863, "states_at_the_fermi_level_per_eV_cm3": 4.5e+21}}, "band_at_the_fermi_surface": {"slope_over_the_undoped_band's": 0.96, "at_each_pair_of_k_points": [0.95, 0.96, 0.96, 0.96], "with_only_the_seven_nearest_put_down_to_the_array": 0.95, "with_the_array's_own_slowing": 0.89, "weight_kept_percent": 89, "on_the_dopant_percent": 0.6, "mostly_in_its_shell": "p", "on_the_replaced_atom_when_undoped_percent": 0.5}, "scattering_potential_for_holes_eV_ang3": 92.0}, "no_result": {"HSE06": "It wasn't run in this cell."}, "agreement": "The methods agree on the number of free carriers. At the undoped lattice the gap changes by no more than 0.01 eV in r²SCAN and LAK, and widens in TASK. Against the rigid bands', the optical mass changes by no more than 8% in r²SCAN, TASK and LAK."}, "run_times": ["PBEsol relaxation of a doped cell in VASP, 6 runs (64 atoms): 166 to 402 s each on 8 vCPUs (AMD EPYC).", "r²SCAN relaxation of a doped cell in VASP, 3 runs (64 to 128 atoms): 473 to 2,142 s each on 32 vCPUs (AMD EPYC).", "r²SCAN bands of the doped cell in VASP (128 atoms): 3,264 s on 32 vCPUs (AMD EPYC).", "r²SCAN bands of the undoped cell in VASP (128 atoms): 3,022 s on 32 vCPUs (AMD EPYC).", "r²SCAN bands of the undoped cell with carriers in a uniform background in VASP (128 atoms): 2,655 s on 32 vCPUs (AMD EPYC).", "TASK bands of the doped cell in VASP (128 atoms): 4,445 s on 32 vCPUs (Intel Xeon).", "TASK bands of the undoped cell in VASP (128 atoms): 3,083 s on 32 vCPUs (Intel Xeon).", "TASK bands of the undoped cell with carriers in a uniform background in VASP (128 atoms): 1,816 s on 32 vCPUs (AMD EPYC).", "LAK bands of the doped cell in VASP (128 atoms): 3,076 s on 32 vCPUs (Intel Xeon).", "LAK bands of the undoped cell in VASP (128 atoms): 2,496 s on 32 vCPUs (AMD EPYC).", "LAK bands of the undoped cell with carriers in a uniform background in VASP (128 atoms): 2,247 s on 32 vCPUs (Intel Xeon).", "r²SCAN stress of the doped cell in VASP (128 atoms): 2,541 s on 32 vCPUs (AMD EPYC).", "r²SCAN stress of the undoped cell in VASP (128 atoms): 1,958 s on 32 vCPUs (AMD EPYC)."]}